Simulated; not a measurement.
{"formula": "Co7Ni2Ir", "space_group": "C2/m", "property": "orbital make-up of the electronic states", "method": {"name": "r²SCAN, with Löwdin's projections of the states", "program": "our DFT code", "known_error": "In our tests on 61 crystals, our DFT code and VASP agreed within 0.05 eV on a centre and 1 point on a share nine times in ten, but another choice of orbitals often changes a share by 10 to 60% of itself, and typically moves a centre by 0.1 eV, or by 0.3 for an early metal's d and 0.7 for a metal's p."}, "notes": ["Our DFT code projects the states on free atoms' orbitals, made orthogonal by Löwdin's method, and our own script averages over energy, so counts and shares are approximate.", "A shell's centre is the mean energy of the middle 80% of its filled states, over all its element's atoms, and its marks are the means around their 10% and 90% points. Its count includes its share of the bonds, so a formally empty shell has one too.", "Energies are from the Fermi level, and states are counted down to −12 eV. A shell may have gaps between its marks, so its centre is a mean and needn't be a level. Weight in a distant band can pull a mark far out, and the centre too.", "Densities of states are of both spins, and are converged to about 5%, except beside narrow peaks and in dips. Those at the Fermi level are averaged over about 0.1 eV, so beside a steep edge they take in its tail.", "The rest of the states lies in shells that aren't named, such as most elements' outer s, or in no orbital, as between the atoms. Most metals' empty p shells aren't projected on, so their neighbours' counts and shares take in part of that weight.", "These states are calculated without spin–orbit coupling, which would split Ir 5d.", "The remaining notes are on the crystal's structure and ground state.", "r²SCAN puts the magnetic metals Cr, Fe and Co too low in energy beside many of their compounds, so one that has been made can seem unstable, most of all where that element is among its competing phases.", "r²SCAN can give a metal moments that are too large, or that the real one lacks, and can choose the wrong order."], "structure": {"cell": {"a": 13.172, "b": 2.559, "c": 6.884, "beta": 105.13}, "sites": [["Co", "2a", 0, 0, 0], ["Co", "4i", 0.2017, 0, 0.6002], ["Co", "4i", 0.3964, 0, 0.7084], ["Co", "4i", 0.398, 0, 0.189], ["Ni", "4i", 0.2024, 0, 0.1012], ["Ir", "2c", 0, 0, 0.5]], "relaxed_in": "r²SCAN", "starting_structure": "a calculated one from the Alexandria database"}, "values": {"filled_shells": {"Co 3d": {"electrons_per_atom": 7.7, "centre_eV": -2.94, "lower_mark_eV": -5.1, "upper_mark_eV": -0.9}, "Ni 3d": {"electrons_per_atom": 8.8, "centre_eV": -2.41, "lower_mark_eV": -4.4, "upper_mark_eV": -0.8}, "Ir 5d": {"electrons_per_atom": 8.1, "centre_eV": -3.77, "lower_mark_eV": -6.3, "upper_mark_eV": -0.8}}, "states_at_the_fermi_level_per_eV_per_atom": 0.98, "mean_states_per_eV_per_atom_in_ranges_from_the_fermi_level": {"−1.5 to 0 eV": 1.14, "−0.3 to 0 eV": 0.92, "0 to 0.3 eV": 1.03, "0 to 1.5 eV": 1.1}, "shares_at_the_fermi_level_percent": {"Co 3d": 65, "Ni 3d": 18, "Ir 5d": 7, "the rest": 10}, "states_at_the_fermi_level_per_eV_per_atom_of_its_element": {"Co 3d": 0.91, "Ni 3d": 0.88, "Ir 5d": 0.71}}, "ground_state": {"method": "r²SCAN", "program": "our DFT code", "energy_above_hull_meV_per_atom": 58, "magnetic_order": "ferromagnetic"}, "notes_on_the_results": {"notes": ["Within 1.5 eV of the Fermi level the density of states, per eV and atom and averaged over about 0.1 eV, is highest (1.91) at the lower end of that range. Within 1.5 eV of the Fermi level it is lowest (0.50) at the upper end of that range."]}, "run_times": {"this_property": ["Our DFT code, r²SCAN single point with density of states (10 atoms, 1,176 k-points, 6,760-point k-mesh for the density of states, spin-polarised): 11 min on 16 vCPUs (AMD EPYC)."]}}